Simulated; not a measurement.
{"formula": "ZnGeP2", "space_group": "I-42d", "property": "point defect", "of": {"defect": "P on Zn's site"}, "method": {"name": "r²SCAN supercell at one k-point, searched from several starting structures in PBEsol, corrected for its size, and set against HSE06's band edges", "program": "VASP 6.6.1, with our DFT code for the band edges and the permittivity, and pydefect 0.10.1 for the correction", "known_error": "This sort of defect wasn't checked systematically, but donors' levels deeper than 0.1 eV were 0.4 eV from measured ones on average, and anion vacancies' 0.6 eV; formation energies were 0.5 eV off for Schottky and Frenkel pairs, nearly all in halides, and a like calculation of neutral oxygen vacancies was 0.8 eV off."}, "notes": ["Charges from +3 to −3 were calculated, in a supercell of 48 atoms whose images lie 10.1 Å apart. There, at one mean-value k-point, away from Γ, VASP relaxed 24 defect structures with PBEsol, and then, with r²SCAN, the best at each charge that the defect held. A relaxation stops, often at its first step in the second functional, once it is predicted to gain under 4 meV more in the first or 8 meV in the second, and that gain is counted. One that runs out of steps may have up to 50 meV left. The size correction (after Kumagai and Oba) uses a static permittivity of 12.1 to 12.4 by axis.", "The remaining notes are on the crystal's structure and ground state.", "The gap in r²SCAN is typically 20 to 30% too narrow, by our tests."], "caution": "Some of these results are doubtful; see the notes after them.", "values": {"host_band_gap_eV": 1.89, "stable_charges": [3, 2, 1, 0, -1], "transition_levels": [{"charges": "+3/+2", "above_valence_band_eV": 0.11, "below_conduction_band_eV": 1.77}, {"charges": "+2/+1", "above_valence_band_eV": 0.49, "below_conduction_band_eV": 1.4}, {"charges": "+1/0", "above_valence_band_eV": 1.11, "below_conduction_band_eV": 0.78}, {"charges": "0/-1", "above_valence_band_eV": 1.32, "below_conduction_band_eV": 0.57}], "formation_energy_with_fermi_level_at_valence_band_top_eV": {"+3": 0.62, "+2": 0.74, "+1": 1.22, "0": 2.33, "-1": 3.65, "-2": 5.68, "-3": 7.61}, "formation_energy_with_fermi_level_in_mid_gap_eV": 2.17, "growth_for_these_energies": {"favours_the_defect": "most", "chemical_potentials_from_elements_at_0_K_eV": {"P": 0.0, "Zn": -1.11}, "in_equilibrium_with": ["elemental P", "solid GeP from the Materials Project"]}, "opposite_growth": {"chemical_potentials_from_elements_at_0_K_eV": {"P": -0.52, "Zn": -0.11}, "in_equilibrium_with": ["elemental Ge", "solid Zn₃P₂ from the Materials Project"], "adds_to_formation_energy_eV": 1.52}, "unpaired_electrons": {"+3": 0, "+2": 1, "+1": 0, "0": 1, "-1": 0}, "capture_of_a_carrier": {"charge_before": 0, "captures": "hole", "zero_phonon_line_eV": 1.11, "relaxation_energy_eV": 0.39, "mean_phonon_energy_meV": 26, "huang_rhys_factor": 15.1, "classical_barrier_to_nonradiative_capture_eV": 0.34, "emission_peak_if_radiative_eV": 0.72, "emission_width_at_300_K_eV": 0.35}}, "structure": {"cell": {"a": 5.447, "c": 10.73}, "sites": [["Zn", "4a", 0, 0, 0], ["Ge", "4b", 0, 0, 0.5], ["P", "8d", 0.2542, 0.25, 0.125]], "relaxed_in": "r²SCAN", "starting_structure": "a measured one from the Crystallography Open Database"}, "ground_state": {"method": "r²SCAN", "program": "our DFT code", "energy_above_hull_meV_per_atom": 0, "magnetic_order": "none"}, "notes_on_the_results": {"notes": ["Aligned by the mean electrostatic potential, HSE06's valence-band top lies 0.29 eV below r²SCAN's, and its conduction-band bottom 0.16 eV above r²SCAN's, whose gap is 1.45 eV with the supercell's settings. Unless it is said below, a deep level stays put while those edges move, so its depth changes by that edge's shift.", "At a charge of +3, it has 4 P at 2.27 Å, where Zn had 4 P at 2.36 Å. At a charge of +2, with one unpaired electron and 66% of the atoms' spin on three P, it has 4 P at 2.28 to 2.35 Å, where Zn had 4 P at 2.36 Å. At a charge of +1, it has 4 P at 2.30 to 2.36 Å, where Zn had 4 P at 2.36 Å. At a charge of 0, with one unpaired electron and 61% of the atoms' spin on two P, it has 4 P at 2.23 to 2.61 Å, where Zn had 4 P at 2.36 Å, and lies 0.5 Å off the site. At a charge of −1, it has 3 P at 2.20 to 2.36 Å, where Zn had 4 P at 2.36 Å, and lies 0.7 Å off the site.", "At a charge of −3 it or the atoms near it can rearrange, but the best such structure that was found misses being stable by 0.18 eV where it comes nearest: it has 3 P at 2.17 to 2.62 Å and 1 Ge at 2.36 Å, where Zn had 4 P at 2.36 Å, and lies 1.4 Å off the site, and one P atom has moved 0.8 Å away from the defect's site.", "At a charge of 0 the defect can capture a hole from the valence-band top, which frees 1.11 eV. The atoms then move, by 3.0 amu^½ Å in mass-weighted distance, and give 0.39 eV to phonons, so the emission peaks at 0.72 eV. By the forces that set off that motion, the phonons' mean energy is 26 meV, and so the Huang–Rhys factor is 15. That makes the band 0.23 eV wide at half its height in the cold, and 0.35 eV at 300 K. The two states' parabolas cross 0.34 eV up, which is the classical barrier to capture without light. Any error in HSE06's gap passes into these energies. Stiff modes rule the phonons' mean energy, so the Huang–Rhys factor is a lower bound. In our tests in GaN, this method's emission peaks were 0.15 to 0.9 eV too low.", "That near the valence-band top, and at so high a charge, (+3/+2) may not lie in the gap at all, given the error of the correction for the cell's size.", "The size correction reaches 1.7 eV, so the energy at a charge of +3 is less sure. The level (+3/+2) lies inside r²SCAN's own valence band, and would leave the gap if it moved with that edge to HSE06's. The charge 0 is stable by only 0.10 eV, which is within this method's error, so it may not be stable at all. Only the nearest neighbours are listed, so longer bonds may be left out.", "The remaining notes are on the crystal's structure and ground state.", "Learned potentials relaxed some other structures of this formula and put them higher, and DFT didn't calculate them, so one may still be lower."]}, "run_times": {"this_property": ["Our DFT code, r²SCAN single point (8 atoms, 75 k-points): 3 s on 4 vCPUs (AMD EPYC).", "Our DFT code, HSE06 single point with band energies (8 atoms, 5×5×5 k-mesh, bands at 3 k-points): 34 s on 16 vCPUs (AMD EPYC).", "Our DFT code, r²SCAN single point with band energies (8 atoms, 147 k-points, bands at 4 k-points): 4 s on 4 vCPUs (AMD EPYC).", "Our DFT code, r²SCAN DFPT Γ-point phonons, permittivity and Born charges with their ground state (8 atoms, 5×5×5 k-mesh, 6×6×6 k-mesh for the field's response in a reduced basis): 2.2 min on 16 vCPUs (Intel Xeon).", "pydefect, finite-size charge corrections, 29 runs: 2 to 4 s each on 4 vCPUs, summing to 65 s.", "Its runs, timed or not, include those on the perfect crystal, and any on an element, but not those behind its hull of competing phases."]}}